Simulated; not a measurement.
{"formula": "Mg2CdZnSe4", "space_group": "I-42m", "property": "point defect", "of": {"defect": "Co on Mg's site"}, "method": {"name": "HSE06 supercell at one k-point, with the atoms held where r²SCAN+rVV10 left them after a search in PBEsol, and corrected for its size", "program": "VASP 6.6.1, with our DFT code for the band gap and the permittivities, and pydefect 0.10.1 for the correction", "known_error": "Twelve levels of V to Ni in five semiconductors, none an oxide or halide, lay 0.2 eV too near the valence band on average and up to 0.75."}, "notes": ["Charges from +3 to −3 were calculated, in a supercell of 48 atoms whose images lie 11.0 Å apart. There, at one mean-value k-point, away from Γ, VASP relaxed 35 defect structures with PBEsol, and then, with r²SCAN+rVV10, the best at each charge that the defect held. A relaxation stops, often at its first step in the second functional, once it is predicted to gain under 4 meV more in the first or 8 meV in the second, and that gain is counted. One that runs out of steps may have up to 50 meV left. The size correction (after Kumagai and Oba) uses a static permittivity of 7.9 to 8.1 by axis.", "VASP then ran HSE06 on five of the defect's structures and on the perfect cell, with the atoms held. Those are the states that were stable in r²SCAN or might become so, with any other spin that lay lowest in PBEsol but that neither of the two could hold, and the hybrid hasn't tested any other charge. The valence-band top is the perfect cell's highest level, moved by r²SCAN's step from its k-point to the true top, and the gap of 2.7 eV is HSE06's by our DFT code.", "Where Co has a partly filled d or f shell, its levels are less sure, since its structures and spins come from semilocal functionals, and a hybrid too can misplace such a shell.", "Only the nearest neighbours are listed, so longer bonds may be left out.", "The remaining notes are on the crystal's structure and ground state.", "The gap in r²SCAN+rVV10 is typically 20 to 30% too narrow, by our tests."], "caution": "Some of these results are doubtful; see the notes after them.", "values": {"host_band_gap_eV": 2.71, "stable_charges": [0], "transition_levels": []}, "structure": {"cell": {"a": 5.918, "c": 11.706}, "sites": [["Mg", "4d", 0, 0.5, 0.25], ["Cd", "2a", 0, 0, 0], ["Zn", "2b", 0, 0, 0.5], ["Se", "8i", 0.2359, 0.2359, 0.3755]], "relaxed_in": "r²SCAN+rVV10", "starting_structure": "a calculated one from the Alexandria database"}, "ground_state": {"method": "r²SCAN+rVV10", "program": "our DFT code", "energy_above_hull_meV_per_atom": 20, "magnetic_order": "none"}, "notes_on_the_results": {"notes": ["The defect is neutral at every Fermi level, with no level found in the gap. No positive state was found to be stable in the gap (though the crossing (+1/0) lies only 0.27 eV inside the valence band). No negative state was found to be stable in the gap (though the crossing (0/−1) lies only 0.23 eV inside the conduction band).", "Counting from the valence-band top, the study from r²SCAN+rVV10's energies, in the same gap, has (+1/0) at 0.24 eV; (0/−1) at 2.68 eV.", "At a charge of 0, with three unpaired electrons and 94% of the atoms' spin on one Co, it has 4 Se at 2.44 Å, where Mg had 4 Se at 2.56 Å.", "In HSE06 some of the charge is in a band at a charge of +2 and −3, so those are left out.", "HSE06 often makes so wide a gap too narrow, by a few tenths of an eV or, in the widest, by over 2 eV, so levels may lie further from one edge or both than is given, and one just inside the true gap may be missed."]}, "run_times": {"this_property": ["Our DFT code, r²SCAN single point, 2 runs (8 atoms): 6 s (75 k-points) and 11 s (200 k-points) on 4 vCPUs.", "Our DFT code, r²SCAN single point with band energies, 3 runs (8 atoms): from 5 s (75 k-points, bands at 3 k-points) to 17 s (75 k-points, bands at 49 k-points) on 4 vCPUs, summing to 30 s.", "Our DFT code, HSE06 single point (8 atoms, 75 k-points): 55 s on 16 vCPUs (AMD EPYC).", "Our DFT code, r²SCAN DFPT Γ-point phonons, permittivity and Born charges with their ground state (8 atoms, 75 k-points, further k-points of its own for the field's response): 23 s on 16 vCPUs (AMD EPYC).", "pydefect, finite-size charge corrections, 46 runs: 2 to 3 s each on 4 vCPUs, summing to 1.8 min.", "Its runs, timed or not, include those on the perfect crystal, and the semilocal search for the defect's structures."]}}